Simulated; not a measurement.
{"formula": "CsTl2ScI6", "space_group": "R3", "property": "relaxed structure and formation energy", "method": {"name": "r²SCAN+rVV10", "program": "our DFT code"}, "notes": ["A learned potential took the relaxation's first steps, and DFT finished it. No distortion of lower symmetry was looked for, except any that an order of spins or orbitals brings, so the crystal may be unstable against one.", "The values with spin–orbit coupling rest on a further run, with no atom moved. All the others leave it out. In our tests on six compounds, our DFT code and VASP differed by 0.01 eV per atom on average in the coupling's effect on the formation energy.", "The hull is built from a list of measured and predicted phases of these elements, in the same method. Most of those were relaxed by a learned potential and then loosely by DFT, which in a few left the potential's cell as it was.", "In our tests the cohesive energies of 22 transition metals missed by 0.4 eV per atom on average, and a compound carries its elements' errors in proportion.", "Without spin–orbit coupling, which lowers free atoms of Tl, Pb, Bi and Po, the cohesive energy is too high.", "A label such as Tl1 counts that element's sites, in the structure's order.", "The formation energy is relative to bcc Cs, hcp Tl, hcp Sc (ferromagnetic in r²SCAN+rVV10, unlike the real metal; the moments lower that metal by about 40 meV per Sc atom) and solid I₂.", "Our list of phases has no other structure of this formula, so none was compared.", "The gap of a halide in r²SCAN+rVV10 is typically 25 to 35% too narrow, by our tests.", "With spin–orbit coupling a gap in r²SCAN+rVV10 is usually too narrow, so it needn't be nearer the real one than the gap without."], "structure": {"cell": {"a": 8.541, "c": 22.023}, "sites": [["Cs", "3a", 0, 0, 0], ["Tl", "3a", 0, 0, 0.1877], ["Tl", "3a", 0, 0, 0.7132], ["Sc", "3a", 0, 0, 0.5158], ["I", "9b", 0.0598, 0.385, 0.1076], ["I", "9b", 0.08, 0.7016, 0.2624]], "relaxed_in": "r²SCAN+rVV10", "before_relaxation": {"source": "a calculated one from the Alexandria database", "space_group": "R3", "cell": {"a": 8.658, "c": 22.92}, "sites": [["Cs", "3a", 0, 0, 0], ["Tl", "3a", 0, 0, 0.1903], ["Tl", "3a", 0, 0, 0.7082], ["Sc", "3a", 0, 0, 0.5139], ["I", "9b", 0.0591, 0.3844, 0.1097], ["I", "9b", 0.0789, 0.6931, 0.259]]}}, "values": {"formation_energy_eV_per_atom": -1.166, "energy_above_hull_meV_per_atom": 80, "cohesive_energy_eV_per_atom": 3.01, "band_gap_eV": 2.39, "gap_is_direct": true, "least_direct_gap_eV": 2.39, "density_g_per_cm3": 4.83, "volume_Å3_per_atom": 46.38, "magnetic_order": "none", "formation_energy_with_spin_orbit_eV_per_atom": -1.123, "band_gap_with_spin_orbit_eV": 2.26, "least_direct_gap_with_spin_orbit_eV": 2.26, "dimensions_of_bonding": 3, "is_polar": true, "nearest_neighbours_Å": {"Sc–I": 2.89, "Tl–I": 3.38, "Cs–I": 3.7}, "neighbours": {"Cs": "6 I (3 at 3.70 and 3 at 3.87 Å) and 1 Tl at 4.13 Å [CsI₆ octahedron, angles 83 to 103°]", "Tl1": "6 I (3 at 3.38 and 3 at 3.54 Å) and 1 Cs at 4.13 Å", "Tl2": "6 I (3 at 3.44 and 3 at 3.48 Å) [TlI₆ octahedron, angles 71 to 106°]", "Sc": "6 I (3 at 2.89 and 3 at 2.92 Å) [ScI₆ octahedron, angles 87 to 96°]", "I1": "1 Sc at 2.89 Å, 2 Tl at 3.44 and 3.54 Å and 1 Cs at 3.87 Å", "I2": "1 Sc at 2.92 Å, 2 Tl at 3.38 and 3.48 Å and 1 Cs at 3.70 Å"}, "lowest_mixture_of_other_formulas": [{"formula": "Cs3Sc2I9", "space_group": "P6_3/mmc", "share_of_atoms": 0.467, "formation_energy_eV_per_atom": -1.636, "structure_is_from": "the Materials Project"}, {"formula": "Tl3ScI6", "space_group": "P2_1/c", "share_of_atoms": 0.333, "formation_energy_eV_per_atom": -1.013, "structure_is_by_analogy": true}, {"formula": "TlI", "space_group": "Cmcm", "share_of_atoms": 0.2, "formation_energy_eV_per_atom": -0.724, "structure_is_from": "the Materials Project"}], "energy_above_that_mixture_meV_per_atom": 80}, "notes_on_the_results": {"notes": ["Through its 6 I, Tl1 shares edges with 3 Sc, and corners with 6 Tl (Tl–I–Tl 113 to 143°). Through its 6 I, Tl2 shares a face with 1 Sc, and corners with 6 Tl (Tl–I–Tl 113 to 143°) and 3 Sc. Through its 6 I, Sc shares a face with 1 Tl, edges with 3 Tl, and corners with 3 Tl. That count leaves out Cs.", "No moments survive from a start with parallel spins.", "The band gap is direct, at a point near k = (0, 0, 0.2). Here k is in the reciprocal axes of the conventional cell."], "on_the_method": {"known_error": "On compounds with a large volume per atom in our tests, it missed measured formation enthalpies by 0.06 eV per atom and volumes by 1.7% on average. Its competing phases and elements may have used any of our builds. Put on one zero, their energies agreed within 0.13 meV per atom in nine of ten, but about one magnetic run in fifty ended in another state."}}, "run_times": {"relaxation_and_ground_state": ["The learned potential PET-MAD, first guess at the structure, which DFT may not use (10 atoms): 16 s on 4 vCPUs (Intel Xeon).", "Our DFT code, r²SCAN+rVV10 single point, 2 runs (10 atoms): 11 s (16 k-points) and 17 s (25 k-points, spin-polarised) on 4 vCPUs (Intel Xeon).", "Our DFT code, r²SCAN+rVV10 relaxation, 2 runs (10 atoms): 11 s (98 k-points, 2 steps) and 17 s (25 k-points, 7 steps) on 16 vCPUs (Intel Xeon).", "Our DFT code, r²SCAN+rVV10 single point with band energies (10 atoms, 25 k-points, bands at 43 k-points): 9 s on 16 vCPUs (Intel Xeon).", "Our DFT code, r²SCAN+rVV10 single point with band energies, 2 runs (10 atoms, 25 k-points): 6 s (bands at 3 k-points) and 17 s (bands at 7 k-points) on 4 vCPUs.", "Our DFT code, r²SCAN+rVV10+SOC single point with band energies, 2 runs (10 atoms, 16 k-points): 11 s (with a search for the band edges over many further k-points) and 20 s (bands at 12 k-points) on 16 vCPUs (Intel Xeon).", "Together these used 23 vCPU-minutes."]}}